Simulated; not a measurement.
{"property": "adsorption energy", "adsorbate": "GaMe3", "adsorbate_name": "trimethylgallium", "adsorbate_formula": "C3H9Ga", "surface": "bare α-MoO₃(010)", "series": ["Adsorption of the compounds MMe3 on bare α-MoO₃(010), changing the central atom M", "Adsorption of GaMe3 on bare oxides, changing the oxide"], "definition": "The energy of the slab with one adsorbate, less those of the relaxed clean slab and the free adsorbate, so that a negative one means binding. It has no zero-point, thermal or spin–orbit term.", "method": "Plane-wave PAW DFT, with a dipole correction and Gaussian smearing of 0.01 eV, extrapolated to none. r²SCAN+rVV10 relaxed the slabs at a cutoff of 570 eV with a shifted 2×2 mesh. rev-vdW-DF2, RPBE-D3 and HSE06-D3 are self-consistent single points on those structures, at 510 eV. D3 is the dftd3 library's, with zero damping for RPBE and Becke–Johnson damping for HSE06. The free adsorbate is in a box, at Γ, relaxed from a conformer that the learned potential OrbMol chose. The DFT code's cutoffs are the middle of a smooth edge, and its single points have its search for lower electronic states. The slab's runs have no spin, and that with the adsorbate was tested for a magnetic state. This state may have a partly filled band, so it and the clean slab also had single points with a shifted 4×4 mesh. Those move its energy in r²SCAN+rVV10 only by 0.00 eV, and the first mesh's values are kept.", "slab": "The slab was cut from the bulk crystal, with one double layer of octahedra, of which the lower Mo and two in three of their O are held. Its cell has 54 O and 18 Mo, and one adsorbate on one side, which is 0.77 per nm².", "search": "The learned potential PET-MAD with D3 and another learned potential proposed poses from 240 starts and 48 further moves. DFT took a few steps in 10 trials, and went on to relax 5. The search was for the whole molecule, and didn't look for its reactions, whose products may lie much lower. Starts were put in contact, so a barrier may lie between the gas and a structure here.", "known_errors": "Against 25 measured energies of small molecules on bare MgO, TiO₂ and ZnO, r²SCAN+rVV10 passed our check. It missed them by 0.12 eV on average (20% of their mean), always binding too strongly, and changes between like cases by 0.08 eV (23%). The other methods' errors in the energies were 9% in rev-vdW-DF2, 17% in RPBE-D3, 24% in HSE06-D3 and 19% in ωB97M-V. None of those adsorbates had Ga, so this case counts as unchecked. In 76 adsorptions of molecules on silicon and, less often, its oxide and nitride, mostly weak ones, the mean differences from our values corrected to CCSD(T) were 8% (0.05 eV) for r²SCAN+rVV10, 10% for rev-vdW-DF2, 12% for ωB97M-V, 15% for RPBE-D3 and 17% for HSE06-D3. In 70 random cases, two searches that were at least as thorough as this one differed by over 0.05 eV in five (by up to 1.2 eV, or about 50%), and in a sixth only one of them found a minimum with the molecule whole. So a lower structure is missed in a few per cent or more. In 25 cases, 1.3 to 2 times the area moved the energy by 0.02 eV on average (1%), and 0.19 at most. In 27 cases on nine crystalline faces, a slab half as thick again moved it by 0.01 eV on average (1%) and 0.08 at most, but on rutile TiO₂(110) the thickness moved it by up to 0.3 eV (12%).", "notes": ["The face's indices are those of the setting Pbnm. The slab is one sheet, which is too thin for a step that removes Mo."], "doubts": ["Some of these results are doubtful; see the notes after them."], "adsorption_energy_eV": {"r²SCAN+rVV10": -0.56, "rev-vdW-DF2": -0.43, "RPBE-D3": -0.38, "HSE06-D3": -0.45}, "agreement": "The 4 functionals agree on the sign. They span 0.18 eV, or 32% of r²SCAN+rVV10's value.", "lower_product_from_another_start": {"about": "So in r²SCAN+rVV10 the whole adsorbate is at best metastable. The barrier to this wasn't calculated and may be high, and other products may lie lower.", "mesh": "This state may have a partly filled band, so it and the clean slab also had single points with a shifted 4×4 mesh. Those raise its energy in r²SCAN+rVV10 by 0.08 eV (3% of the first value), and give the values here.", "binding": "It is split into CH3Ga (bonded to the surface's O) and C2H6 (with no bond to the surface). Within the adsorbate 2 Ga–C bonds opened and 1 C–C bond formed.", "energy_from_the_same_zero_eV": {"r²SCAN+rVV10": -2.1, "rev-vdW-DF2": -2.07, "RPBE-D3": -1.61, "HSE06-D3": null}, "why_null": {"HSE06-D3": "It was run only on the first mesh, which is too coarse for this state."}, "the_same_on_the_first_mesh_which_is_too_coarse_eV": {"r²SCAN+rVV10": -2.18, "rev-vdW-DF2": -2.14, "RPBE-D3": -1.68, "HSE06-D3": -1.72}}, "log10_of_the_desorption_rate_per_s": {"about": "Only an estimate, which takes the binding energy for the barrier. Its prefactor of 1e16 per second is assumed, and could be off by two or three powers of ten. Each 0.1 eV of error in the energy is about another, and r²SCAN+rVV10 mostly binds too strongly, so the true rate is probably higher, and may lie outside the range. A reaction may come first.", "150 °C": {"r²SCAN+rVV10": 9, "range_over_the_functionals": [9, 11]}, "300 °C": {"r²SCAN+rVV10": 11, "range_over_the_functionals": [11, 13]}}, "in_r²SCAN+rVV10": {"geometry": {"about": "A bond here is a distance within 0.4 Å of the sum of two covalent radii, or 0.3 Å with H.", "binding": "Its Ga is bonded to 1 O of the surface.", "bonds_to_the_surface": {"adsorbate Ga (which had bonds to 3 C) to surface O (which had bonds to 1 Mo)": {"ang": [2.2], "bond_index_ICOBI": [0.28]}}, "height_of_its_lowest_C_over_the_outermost_O_ang": 1.71, "its_most_changed_bonds_free_and_adsorbed_ang": {"Ga–C": [[1.96, 1.986], [1.96, 1.985], [1.96, 1.958]]}, "angles_free_and_adsorbed_deg": {"at its bonded Ga": [[119.9, 120.0, 120.1], [115.6, 120.8, 121.4]]}, "largest_move_in_the_slab_but_for_H_ang": {"O": 0.08}, "shortest_distance_to_its_periodic_images_ang": 5.94}, "parts_of_the_energy_eV": {"straining_the_slab": 0.04, "straining_the_adsorbate": 0.06, "between_its_periodic_images_without_the_slab": 0.0, "joining_the_two_in_those_shapes": -0.66}, "rVV10's_term_within_the_whole_eV": -0.33, "bader_charges_e": {"net_on_the_adsorbate's_atoms": 0.16, "at_its_closest_bonds_before_and_after": {"adsorbate Ga (which had bonds to 3 C)": [1.31, 1.36], "surface O (which had bonds to 1 Mo)": [-0.7, -0.83]}}, "dipole_of_the_free_adsorbate_debye": 0.0, "shift_of_the_vacuum_level_on_adsorption_eV": -0.13, "structure": {"about": "In Å, from the slab's nearest atom, with z along the outward normal.", "cell_ang": [[11.036, 0.0, 0.0], [0.0, 11.71, 0.0], [0.0, 0.0, 27.0]], "adsorbate": ["Ga 0.00 0.87 2.02", "C 1.68 1.88 1.70", "H 1.80 2.12 0.64", "H 2.55 1.32 2.03", "H 1.64 2.83 2.24", "C -1.68 1.88 1.71", "H -1.63 2.83 2.25", "H -2.55 1.32 2.04", "H -1.79 2.12 0.65", "C 0.01 -0.80 3.05", "H -0.88 -1.39 2.85", "H 0.89 -1.40 2.80", "H 0.05 -0.58 4.12"], "nearest_atoms_of_the_slab": ["O 0.00 0.00 0.00", "O 3.71 0.02 -0.01", "O -3.71 0.02 -0.01", "O 0.00 4.04 0.00", "O 3.71 3.98 0.00", "O -3.71 3.98 0.00", "O 0.00 1.95 -1.83", "O 3.68 1.95 -1.86", "O -3.68 1.95 -1.86", "O 1.84 3.83 -2.19", "O -1.84 3.83 -2.19", "Mo 0.00 0.21 -1.68", "Mo 3.68 0.21 -1.66", "Mo -3.68 0.21 -1.66", "Mo 0.00 4.14 -1.66", "Mo 3.68 4.12 -1.65", "O 1.84 -0.08 -2.20", "Mo -3.68 4.12 -1.66", "O -1.84 -0.08 -2.20", "O 0.00 -3.85 -0.01"]}}, "orbital_levels_from_the_vacuum_eV": {"about": "A thin slab's edges differ from a thick crystal's, and may be those of either face. An empty level within 1.2 eV of the vacuum is left out.", "r²SCAN+rVV10": {"clean_slab_over_the_whole_zone": {"highest_filled": -8.9, "lowest_empty": -6.58}, "free_adsorbate": {"highest_filled": -6.41}, "clean_slab_on_the_mesh": {"highest_filled": -9.01, "lowest_empty": -6.4}, "with_the_adsorbate_on_the_mesh": {"highest_filled": -6.55, "lowest_empty": -6.27, "shares_of_those_on_the_adsorbate": [0.92, 0.02]}}, "HSE06": {"clean_slab_over_the_whole_zone": {"highest_filled": -9.62, "lowest_empty": -6.35}, "free_adsorbate": {"highest_filled": -7.02}, "clean_slab_on_the_mesh": {"highest_filled": -9.74, "lowest_empty": -6.15}, "with_the_adsorbate_on_the_mesh": {"highest_filled": -6.96, "lowest_empty": -6.22, "shares_of_those_on_the_adsorbate": [0.95, 0.01]}}}, "notes_on_the_results": {"doubts": ["With the adsorbate the slab has little or no gap in r²SCAN+rVV10, so the energy may depend more than usual on the cell, the mesh and the functional.", "In the product from another start the highest filled level lies on the slab, and in HSE06 is 2.9 eV above that of the clean one, when both are counted from the vacuum on the slab's far side. That is close to the clean one's gap on the relaxations' mesh (3.6 eV), given that a transfer of charge also shifts the bands. So electrons have probably gone into the slab's conduction band. That energy may then depend more than usual on the coverage and the functional, and a self-trapped state, which could be lower, wasn't searched for."]}, "runs_below": "They are those on the slab with its adsorbate, and any that ran out of memory. The references' had like inputs, and are left out with their warnings. The first steps were stopped after six on purpose, which the DFT code can call a failure.", "run_times": ["relaxations with a learned potential, and not DFT (85 atoms): 36 s on one shared H100.", "search for poses with the learned potential PET-MAD-S 1.6.0 and D3 (85 atoms): 1,120 s on 16 vCPUs (AMD EPYC).", "r²SCAN+rVV10 first steps from several poses in the DFT code, 3 runs (85 atoms): 312 to 1,125 s each on 8 vCPUs (AMD EPYC, Intel Xeon).", "r²SCAN+rVV10 relaxation, 5 runs (85 atoms): 75 to 1,173 s each on 8 vCPUs (AMD EPYC, Intel Xeon).", "r²SCAN+rVV10 single point, 3 runs (85 atoms): 658 to 896 s each on 8 vCPUs (AMD EPYC).", "rev-vdW-DF2 and RPBE single points, 2 runs (85 atoms): 72 to 113 s each on 8 vCPUs (AMD EPYC).", "run in the DFT code that needed more memory, 3 runs: 508 to 3,213 s each on 8 vCPUs (AMD EPYC, Intel Xeon).", "HSE06 single point, 2 runs (85 atoms): 694 to 1,025 s each on 16 vCPUs (AMD EPYC, Intel Xeon).", "ωB97M-V single point (85 atoms): 8,596 s on 16 vCPUs (Intel Xeon).", "r²SCAN+rVV10 single point, 2 runs (85 atoms): 233 to 527 s each on 16 vCPUs (AMD EPYC, Intel Xeon).", "rev-vdW-DF2 single point (85 atoms): 167 s on 16 vCPUs (Intel Xeon).", "RPBE single point (85 atoms): 89 s on 16 vCPUs (AMD EPYC)."]}